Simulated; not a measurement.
{"formula": "La2P4O13", "space_group": "C2/c", "property": "refractive index and optical absorption", "method": {"name": "r²SCAN by independent particles, moved to HSE06's gap, without excitons, local fields, phonons or spin–orbit coupling", "program": "dft", "known_error": "In our tests on 54 crystals with direct gaps over 1.2 eV, it missed the refractive index measured below the gap by 3% on average, while Abbe numbers were about a quarter too high, and absorption near the edge was often only half the measured."}, "notes": ["r²SCAN misplaces the f levels of La, so the transitions from or to them are unreliable.", "The onsets share the error of HSE06's gap. In our tests on 19 crystals other than halides to which it gave over 6 eV, HSE06 missed the measured gap, mostly an edge of absorption, by 0.65 eV on average, and was usually too narrow.", "Coordinates of k are in the reciprocal axes of the conventional cell.", "The remaining notes are on the crystal's structure and ground state.", "The gap in r²SCAN is typically 20 to 30% too narrow, by our tests."], "caution": "The crystal's structure or ground state is in some doubt; see the notes after the results.", "values": {"refractive_index_at_long_wavelengths": 1.61, "electronic_permittivity": 2.6, "refractive_index_at_589_nm": 1.62, "refractive_index_at_589_nm_by_polarisation": {"perpendicular to the bc plane": 1.61, "along b": 1.62, "along c": 1.64}, "birefringence_at_long_wavelengths": 0.028, "birefringence_at_589_nm": 0.029, "abbe_number": 75, "onset_of_direct_absorption_at_1_per_μm_eV": 7.27, "onset_above_band_gap_eV": 0.03, "onset_of_direct_absorption_at_10_per_μm_eV": 7.64, "direct_absorption_at_589_nm_per_μm": 0, "efficiency_of_an_ideal_solar_cell_0.5_μm_thick_by_direct_absorption_percent": 0.0}, "structure": {"cell": {"a": 12.155, "b": 7.043, "c": 13.385, "beta": 105.49}, "sites": [["La", "8f", 0.1875, 0.0049, 0.0512], ["P", "8f", 0.0073, 0.3444, 0.8617], ["P", "8f", 0.2329, 0.487, 0.6591], ["O", "4e", 0, 0.7449, 0.25], ["O", "8f", 0.0008, 0.1784, 0.5685], ["O", "8f", 0.1003, 0.4778, 0.6573], ["O", "8f", 0.1073, 0.4726, 0.8947], ["O", "8f", 0.2001, 0.0088, 0.2296], ["O", "8f", 0.2421, 0.1804, 0.4034], ["O", "8f", 0.2449, 0.3356, 0.0977]], "relaxed_in": "r²SCAN", "starting_structure": "a calculated one from the Alexandria database"}, "ground_state": {"method": "r²SCAN", "program": "dft", "energy_above_hull_meV_per_atom": 10, "magnetic_order": "none"}, "notes_on_the_results": {"notes": ["Every transition is moved up by 1.75 eV, which makes the least direct gap 7.24 eV, as in HSE06. That is also its band gap.", "The transition across r²SCAN's least direct gap, at the zone-boundary point k = (1, 0, 0), is forbidden or nearly so: its Kane energy 2|p|²/m is under 0.01 eV. The first transition at that point whose mean Kane energy is 1 eV or more lies 2.08 eV higher.", "Some polarisation reaches 1 per μm at 7.25 eV, and at 7.41 eV all of them do, a spread of 0.16 eV. The first polarisation lies along b and the last nearly perpendicular to the bc plane, 90° apart.", "Up to 14 eV, the mean ε₂, smoothed by 0.1 eV, has peaks of 0.62 at 7.9 eV, 2.9 at 10.8 eV and 3.2 at 12.0 eV.", "The remaining notes are on the crystal's structure and ground state.", "Learned potentials relaxed some other structures of this formula and put them higher, and DFT didn't calculate them, so one may still be lower."]}, "run_times": {"this_property": ["HSE06 single point with band energies (38 atoms, 15 k-points, bands at 7 k-points): 34 s on 16 vCPUs (AMD EPYC).", "r²SCAN single point with independent-particle optics (38 atoms, 32 k-points, 285 bands, k·p interpolation between the k-points): 91 s on 16 vCPUs (AMD EPYC).", "r²SCAN single point with independent-particle optics (38 atoms, 32 k-points, 1 k-point for the optics, 121 empty bands): 24 s on 16 vCPUs (AMD EPYC).", "Together these used 40 vCPU-minutes."]}}